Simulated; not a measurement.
{"formula": "C14H11Cl2NO", "space_group": "P-1", "property": "orbital make-up of the electronic states", "method": {"name": "r²SCAN+rVV10, with Löwdin's projections of the states", "program": "our DFT code", "known_error": "In our tests on 61 crystals, our DFT code and VASP agreed within 0.05 eV on a centre and 1 point on a share nine times in ten, but another choice of orbitals often changes a share by 10 to 60% of itself, and typically moves a centre by 0.1 eV, or by 0.3 for an early metal's d and 0.7 for a metal's p."}, "notes": ["Our DFT code projects the states on free atoms' orbitals, made orthogonal by Löwdin's method, and our own script averages over energy, so counts and shares are approximate.", "A shell's centre is the mean energy of the middle 80% of its filled states, over all its element's atoms, and its marks are the means around their 10% and 90% points. Its count includes its share of the bonds, so a formally empty shell has one too.", "Energies are from the valence-band top, and states are counted down to −12 eV. A shell may have gaps between its marks, so its centre is a mean and needn't be a level. Weight in a distant band can pull a mark far out, and the centre too.", "The shares of the highest filled and the lowest empty state are means over any states that are degenerate with them. Those within 0.3 eV can differ, since a flatter band nearby can outweigh that state.", "The rest of the states lies in shells that aren't named, such as most elements' outer s, or in no orbital, as between the atoms."], "caution": "Some of these results are doubtful; see the notes after them.", "structure": {"cell": {"a": 5.582, "b": 7.078, "c": 15.355, "alpha": 85.01, "beta": 90.15, "gamma": 83.67}, "sites": [["C", "2i", 0.0084, 0.2569, 0.4288], ["C", "2i", -0.001, 0.7731, 0.2239], ["C", "2i", 0.0412, 0.2129, 0.8655], ["C", "2i", 0.0612, 0.2518, 0.2719], ["C", "2i", 0.0636, 0.7326, 0.414], ["C", "2i", 0.0808, 0.7046, 0.6576], ["C", "2i", 0.142, 0.7177, 0.0807], ["C", "2i", 0.2212, 0.692, 0.2597], ["C", "2i", 0.2478, 0.1732, 0.4414], ["C", "2i", 0.2692, 0.6736, 0.3548], ["C", "2i", 0.2968, 0.1679, 0.2858], ["C", "2i", 0.364, 0.635, 0.1145], ["C", "2i", 0.3892, 0.1279, 0.3702], ["C", "2i", 0.4022, 0.6239, 0.204], ["H", "2i", -0.0099, 0.2848, 0.206], ["H", "2i", 0.0061, 0.8853, 0.3963], ["H", "2i", 0.0908, 0.344, 0.6005], ["H", "2i", 0.1453, 0.1723, 0.735], ["H", "2i", 0.2121, 0.1486, 0.8936], ["H", "2i", 0.2638, 0.6375, 0.6678], ["H", "2i", 0.3058, 0.6309, 0.5157], ["H", "2i", 0.3258, 0.1457, 0.5065], ["H", "2i", 0.4258, 0.4389, 0.7683], ["H", "2i", 0.4263, 0.9358, 0.6196], ["H", "2i", 0.504, 0.5807, 0.0716], ["O", "2i", 0.4679, 0.6123, 0.3858], ["N", "2i", 0.1386, 0.6991, 0.5033], ["Cl", "2i", 0.0909, 0.737, 0.9688], ["Cl", "2i", 0.4765, 0.1196, 0.1962]], "relaxed_in": "r²SCAN+rVV10", "starting_structure": "a measured one from the Crystallography Open Database"}, "values": {"filled_shells": {"C 2p": {"electrons_per_atom": 2.7, "centre_eV": -5.7, "lower_mark_eV": -10.2, "upper_mark_eV": -1.9}, "H 1s": {"electrons_per_atom": 0.7, "centre_eV": -6.68, "lower_mark_eV": -10.6, "upper_mark_eV": -3.9}, "O 2p": {"electrons_per_atom": 4.6, "centre_eV": -4.44, "lower_mark_eV": -7.9, "upper_mark_eV": -1.7}, "N 2p": {"electrons_per_atom": 3.7, "centre_eV": -5.61, "lower_mark_eV": -10.3, "upper_mark_eV": -0.1}, "Cl 3p": {"electrons_per_atom": 5.1, "centre_eV": -3.98, "lower_mark_eV": -7.4, "upper_mark_eV": -2.2}}, "shares_within_0.3_eV_of_the_valence_band_top_percent": {"C 2p": 52, "N 2p": 35, "Cl 3p": 8, "H 1s": 4, "the rest": 2}, "shares_within_0.3_eV_of_the_conduction_band_bottom_percent": {"C 2p": 73, "O 2p": 17, "H 1s": 4, "Cl 3p": 2, "the rest": 4}, "shares_of_the_highest_filled_state_percent": {"C 2p": 53, "N 2p": 33, "Cl 3p": 7, "H 1s": 4, "the rest": 2}, "shares_of_the_lowest_empty_state_percent": {"C 2p": 74, "O 2p": 17, "H 1s": 3, "Cl 3p": 2, "the rest": 4}}, "ground_state": {"method": "r²SCAN+rVV10", "program": "our DFT code", "energy_above_hull_meV_per_atom": 253, "magnetic_order": "none"}, "notes_on_the_results": {"notes": ["What a shell has below the lowest energy that is counted, as in the 2s bands of N, O and F, is left out, so its count can be short. That limit may run through a band here, so the marks and centres of C 2p, H 1s and N 2p may depend on it.", "The remaining notes are on the crystal's structure and ground state.", "Its volume ends 7% smaller than in the measured structure from which it began. The calculation leaves out thermal and zero-point expansion.", "In our tests on crystals of molecules, so narrow a gap in r²SCAN+rVV10 was typically 25 to 40% narrower than HSE06's, which may itself be too narrow."]}, "run_times": {"this_property": ["Our DFT code, r²SCAN+rVV10 single point with density of states (58 atoms, 60 k-points, 320-point k-mesh for the density of states): 2.6 min on 16 vCPUs (Intel Xeon)."]}}